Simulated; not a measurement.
{"formula": "Sr2SnSi", "space_group": "Amm2", "property": "Bader charges", "method": {"name": "r²SCAN, with Bader's analysis of the density", "program": "our DFT code", "known_error": "In our tests on over 100 crystals, our DFT code's and VASP's mean charges of an element differed by 0.01 e in the median, and by about 0.3 e at most, in perchlorates, where our DFT code's match a calculation with all the electrons."}, "notes": ["A Bader charge is not an oxidation state: in a salt it's usually smaller, and in an alloy it also counts how the atoms share the space.", "Our own script averages the atoms' charges, and gives any maximum of the density on a bond between two like atoms of a non-metal or metalloid to those atoms.", "Electrons between the atoms, as in an electride, count as an atom's unless the density has a maximum there.", "The values leave out spin–orbit coupling."], "structure": {"cell": {"a": 4.305, "b": 4.979, "c": 11.707}, "sites": [["Sr", "2a", 0, 0, 0], ["Sr", "2b", 0.5, 0, 0.2753], ["Sn", "2a", 0, 0, 0.705], ["Si", "2b", 0.5, 0, 0.5605]], "relaxed_in": "r²SCAN", "starting_structure": "a calculated one from the Open Quantum Materials Database"}, "values": {"mean_charges_e": {"Sr": 1.32, "Sn": -1.23, "Si": -1.41}, "mean_basin_volumes_Å3": {"Sr": 22.1, "Sn": 42.4, "Si": 38.9}}, "ground_state": {"method": "r²SCAN", "program": "our DFT code", "energy_above_hull_meV_per_atom": 41, "magnetic_order": "none"}, "run_times": {"this_property": ["Our DFT code, r²SCAN single point with Bader charges (4 atoms, 1,760 k-points): 35 s on 4 vCPUs (AMD EPYC)."]}}